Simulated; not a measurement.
{"formula": "ZnNb4Te8", "space_group": "F-43m", "property": "relaxed structure and formation energy", "method": {"name": "r²SCAN+rVV10", "program": "dft"}, "notes": ["A learned potential took the relaxation's first steps, and DFT finished it. No distortion of lower symmetry was looked for, except any that an order of spins or orbitals brings, so the crystal may be unstable against one.", "The values with spin–orbit coupling rest on a further run, with no atom moved and the spins started along c. All the others leave it out.", "The hull is built from a list of measured and predicted phases of these elements, in the same method. Most of those were relaxed by a learned potential and then loosely by DFT, which in a few left the potential's cell as it was.", "In our tests the cohesive energies of 22 transition metals missed by 0.4 eV per atom on average, and a compound carries its elements' errors in proportion.", "A label such as Te1 counts that element's sites, in the structure's order.", "The formation energy is relative to hcp Zn, bcc Nb and trigonal Te.", "Our list of phases has no other structure of this formula, so none was compared.", "r²SCAN+rVV10 can choose the wrong magnetic order, or give one to a crystal that really has none."], "caution": "Some of these results are doubtful; see the notes after them.", "values": {"formation_energy_eV_per_atom": -0.529, "energy_above_hull_meV_per_atom": 20, "cohesive_energy_eV_per_atom": 4.28, "band_gap_eV": 0.21, "gap_is_direct": false, "least_direct_gap_eV": 0.46, "density_g_per_cm3": 6.91, "volume_Å3_per_atom": 26.93, "magnetic_order": "ferrimagnetic", "kind_of_order_is_decided_in_this_method": true, "net_moment_μB_per_formula_unit": 0.0, "formation_energy_with_spin_orbit_eV_per_atom": -0.523, "band_gap_with_spin_orbit_eV": 0.0, "dimensions_of_bonding": 3, "is_polar": false, "nearest_neighbours_Å": {"Zn–Te": 2.62, "Nb–Te": 2.73}, "neighbours": {"Zn": "4 Te at 2.62 Å [ZnTe₄ tetrahedron]", "Nb": "6 Te (3 at 2.73 and 3 at 2.98 Å) and 3 Nb at 3.24 Å [NbTe₆ octahedron, angles 75 to 105°]", "Te1": "1 Zn at 2.62 Å and 3 Nb at 2.98 Å", "Te2": "3 Nb at 2.73 Å"}, "lowest_mixture_of_other_formulas": [{"formula": "NbTe2", "space_group": "C2/m", "share_of_atoms": 0.577, "formation_energy_eV_per_atom": -0.547, "structure_is_from": "the Materials Project"}, {"formula": "Nb3Te4", "space_group": "P6_3/m", "share_of_atoms": 0.269, "formation_energy_eV_per_atom": -0.561, "structure_is_from": "the Materials Project"}, {"formula": "ZnTe", "space_group": "F-43m", "share_of_atoms": 0.154, "formation_energy_eV_per_atom": -0.534, "structure_is_from": "the Materials Project"}], "energy_above_that_mixture_meV_per_atom": 20}, "structure": {"cell": {"a": 11.188}, "sites": [["Zn", "4a", 0, 0, 0], ["Nb", "16e", 0.3975, 0.3975, 0.3975], ["Te", "16e", 0.1352, 0.1352, 0.1352], ["Te", "16e", 0.6366, 0.6366, 0.6366]], "relaxed_in": "r²SCAN+rVV10", "before_relaxation": {"source": "a guess, made by putting other elements into another crystal's structure, and relaxing or resizing it with learned potentials", "space_group": "F-43m", "cell": {"a": 11.235}, "sites": [["Zn", "4a", 0, 0, 0], ["Nb", "16e", 0.3971, 0.3971, 0.3971], ["Te", "16e", 0.1356, 0.1356, 0.1356], ["Te", "16e", 0.6353, 0.6353, 0.6353]]}}, "notes_on_the_results": {"notes": ["Through its 4 Te, Zn shares corners with 12 Nb. Through its 6 Te, Nb shares edges with 6 Nb, and corners with 3 Zn.", "The relaxed crystal is itself among the listed phases, one built by analogy with a form of GaNb₄Se₈.", "In its magnetic order, a distortion shifts atoms by up to 0.01 Å, which is averaged out in the structure that is given.", "The band gap runs from the top of the valence bands at Γ in the spin of the positive moments to the bottom of the conduction bands at X in the other. The least direct gap within one spin lies at Γ.", "With spin–orbit coupling any gap is at most 0.03 eV.", "Calculated moments can open a gap as narrow as this crystal's in one that is really a metal, as r²SCAN's do in TaSe₂, though a real gap may also be wider."], "on_the_method": {"known_error": "On compounds with a large volume per atom in our tests, it missed measured formation enthalpies by 0.06 eV per atom and volumes by 1.7% on average. Its competing phases and elements may have used any of our builds. Put on one zero, their energies agreed within 0.13 meV per atom in nine of ten, but about one magnetic run in fifty ended in another state."}}, "run_times": {"relaxation_and_ground_state": ["The learned potential PET-MAD, first guess at the structure, which DFT may not use (13 atoms): 12 s on 4 vCPUs (AMD EPYC).", "r²SCAN+rVV10 single point, 8 runs (13 atoms): from 10 s (4×4×4 k-mesh, light settings) to 30 s (4×4×4 k-mesh, spin-polarised, light settings) on 4 vCPUs (AMD EPYC), summing to 2.4 min.", "r²SCAN+rVV10 single point, 5 runs: from 8 s (13 atoms, 432 k-points) to 32 s (13 atoms, 432 k-points, spin-polarised) on 16 vCPUs (AMD EPYC), summing to 90 s.", "r²SCAN+rVV10 relaxation, 6 runs (spin-polarised): from 16 s (13 atoms, 5×5×5 k-mesh, 6 steps) to 1.7 min (26 atoms, 216 k-points, 2 steps) on 16 vCPUs (AMD EPYC), summing to 5.2 min.", "r²SCAN+rVV10 single point with band energies, 4 runs (13 atoms, spin-polarised): from 14 s (50 k-points, bands at 12 k-points) to 34 s (432 k-points, bands at 20 k-points) on 16 vCPUs (AMD EPYC), summing to 1.9 min.", "r²SCAN+rVV10+SOC single point with band energies (13 atoms, 50 k-points, bands at 12 k-points): 45 s on 16 vCPUs (AMD EPYC).", "Together these used 2.7 vCPU-hours."]}}